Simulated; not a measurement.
{"property": "capture of carriers at a defect's level", "host": "Hf₀.₅Zr₀.₅O₂ in hafnia's polar orthorhombic form, with Hf and Zr in alternate (001) planes", "formula": "HfZrO4", "space_group": "Pc", "defect": "S on a site of O", "symbol": "S_O", "level": "(+5/+4)", "lies_on": "site 3 of O's 4 kinds (2 Hf and 2 Zr at a mean 2.19 Å in the crystal)", "method": "Every value is calculated by DFT, and not measured, in our plane-wave PAW DFT code. Each is under its method's name: the screened hybrid HSE06; DD-r²SCAN, which is r²SCAN with a share of 1/ε∞ = 0.205 of unscreened exact exchange; the middle-range hybrid HISS; or plain r²SCAN, whose gap is too narrow. The cell has 144 sites, on r²SCAN's lattice, with one mean-value k-point and smooth cutoffs centred on 510 eV (HSE06 and HISS) and 540 eV (DD-r²SCAN and r²SCAN). Each charge's start came from a search of many sites, shapes and spins in r²SCAN and HSE06. HSE06 relaxed those starts. To find two states that a downhill path joins, one charge's structure is then given the other charge and relaxed. Each method relaxed both states at those spins, and followed each along the line through the minima, with closed shells kept unpolarised. Lower electronic states were searched for at both minima's structures, and not at the other points. The points take a looser SCF tolerance than the default, which moved a test's energy by under 0.2 meV. Where the carrier leaves its orbital on the defect, the difference of the two curves is extended as a straight line. Levels have Kumagai and Oba's correction (Phys. Rev. B 89, 195205), and count from that method's own band edges. The ions beyond the cell are added, as a second vibration that a point charge displaces, to the relaxation energies, Huang–Rhys factors, light, barriers and cross-sections. Cross-sections follow Alkauskas, Yan and Van de Walle (Phys. Rev. B 90, 075202), on each method's anharmonic curves. All take HSE06's electron–phonon coupling with the bands within 26 meV of the edge, uncorrected for the cell's charge, and a point charge's Sommerfeld factor at HSE06's harmonic mean mass. That analysis is by our own code. There is no spin–orbit coupling, dispersion term, vibrational entropy or narrowing of the gap by vibrations.", "lab_check": {"result": "This kind missed most of the marks that were set before it was compared with measurements. Only its levels passed. The figures are HSE06's, mostly for Si, Ge and GaN, and no gate oxide or silicon nitride was checked.", "levels": "Passed in HSE06 and DD-r²SCAN, and missed in the other two. 55 of 57 were found, and missed by 0.13 eV on average (10% of the gap), and by up to 0.67. DD-r²SCAN's missed by 0.13, HISS's by 0.18 and r²SCAN's by 0.28. Differences within a host missed by 0.14 eV, which is 90% of their mean size, though those over 0.2 eV had the right sign in 93% of pairs. The only three in oxides (Ga₂O₃ and ZnO) were all about 0.4 eV too shallow (34 to 71% of their depth). HSE06's gaps of GaN and AlN are 8% too narrow, and the other hybrids' 5 to 16% too wide. Oxides' gaps may be further off.", "relaxation_energies": "Missed. 20 were too large by 0.17 eV on average (53% of the measured mean), as an offset and not a factor, and the other hybrids' were larger still. In GaN about 0.07 eV of that comes from how the measured ones are defined. Changes within a host were good to 28%, and those over 0.1 eV had the right sign in 96% of pairs. Ten phonon energies were 37% too low, largely as they leave out the ions beyond the cell.", "light": "Missed. All 16 energies were too low, by 0.45 eV on average (17%; DD-r²SCAN's missed by 12% and HISS's by 11%) and by up to 1.3 in ZnO, though changes over 0.2 eV within a host all had the right sign. Ten widths in GaN were within 11% on average, but their order was unreliable.", "cross_sections": "Missed badly. 30 of 44 got a value. The 16 that release under three times their relaxation energy were off by a median factor of 10, and by up to 10⁵. The other 14 were off by a median factor of about 6,000, and by up to 10¹⁰ or more, nearly all too low, as were all 7 at attractive centres.", "barriers": "Missed. The cross-sections' own had a value for only 11, which missed by 0.02 eV on average, or as much as their size. Of the 16 classical barriers on the curves, 8 were under 0.1 eV, and the rest were 0.12 to 2.3 eV. So a high barrier or a small cross-section here doesn't show that the real capture is slow."}, "known_error": "A random sample, of 69 levels of 25 defects, was repeated in HSE06 in a cell about twice as large, at one k-point. In gaps over 2 eV the levels moved by 0.3% of the gap on average, the relaxation energies by 1.5% of their mean and the barriers by 5% of theirs. In narrower gaps those were 1.3%, 7% and 27%, the last mostly in a few cases. Cross-sections typically moved under twofold, but at worst by over 10⁵ (in Ge). By the later, fuller set of those repeats, about one in nine distances between the minima, and one in seven Huang–Rhys factors, moved by 10% or more. Searching 26 crossings in all coordinates changed their barriers by about 20% of their mean, and lowered 5 by over 0.1 eV. In a small cell, VASP's HSE06 repeated 172 sums of the two relaxation energies to 0.3% of their mean in the wider gaps, and to 0.5% in the narrower. In one more it ended in another electronic state, and was 55% higher. A barrier that rests on an extended curve is rough. Searching 47 defects again, with three times the random moves, found a state that was over 0.1 eV lower at 5 of their 154 stable charges (3%), all in oxides.", "definitions": "Q is the mass-weighted distance along the straight line from the higher charge's minimum (x = 0) to the lower's (x = 1). A charge's relaxation energy is its energy at the other's structure above its own minimum. Its phonon energy is from the cell's curvature along Q about that minimum, and its Huang–Rhys factor counts the phonons in its relaxation. A barrier on the curves is the least classical energy at which the two states meet, with the carrier at its band's edge. Tunnelling or a crossing off the line can make a real activation energy far lower, and a repulsive centre's field adds to it. Marcus's is (released − λ)²/4λ, for the mean relaxation energy λ, where the two are within twofold. A capture is inverted if it releases more than the final charge's relaxation energy. Light's energies are vertical ones, between the level and that band's edge. They're given where they lie in the gap and both charges keep the carrier on the defect, and don't show that it glows. A width is at half height, for a Gaussian. It takes one vibration along the line for all those in the cell, and so is narrower than they would give wherever soft and stiff ones both take part. A cross-section is for direct capture by many phonons alone, into one final structure, and is the coefficient over √(3kT/m), with the density-of-states mass. It leaves out capture through excited or hydrogen-like states, other vibrations, Auger capture and light, so a real one can be far larger. The carrier is taken to be in its band, though many oxides trap holes by themselves. A host's atom between the sites, with an empty site beside it, has sometimes just swung aside by about 1 Å, with its bonds whole. A small v is a vacancy.", "notes_with_values_in_HSE06_unless_they_name_another_method": ["In this host HSE06 traps a hole with no defect, about 0.35 eV from its band's edge. So a defect binds one only by as much as its level is deeper than that.", "Some of these results are doubtful; see the notes after them."], "band_gap_eV": {"HSE06": 5.62, "DD-r²SCAN": 6.33, "HISS": 6.49, "r²SCAN": 4.47}, "level_above_valence_band_eV": {"HSE06": 0.15, "DD-r²SCAN": 0.47, "HISS": 0.52, "r²SCAN": -0.47}, "distance_between_the_minima_u½Å": {"HSE06": 2.7, "DD-r²SCAN": 2.72, "HISS": 2.95, "r²SCAN": 2.06}, "longest_move_of_an_atom_Å": {"HSE06": 0.16, "DD-r²SCAN": 0.16, "HISS": 0.19, "r²SCAN": 0.1}, "part_of_each_relaxation_energy_from_ions_beyond_the_cell_eV": 0.29, "states": [{"charge": 5, "net_spin_μB": 1, "structure_in_HSE06": "One Hf lies between the sites, with 6 O at 1.93 to 2.23 Å, 1 S at 2.51 Å and 1 Hf at 2.91 Å. One S lies between the sites, with 2 O at 1.49 to 1.51 Å, 2 Hf at 2.51 to 3.03 Å and 2 Zr at 2.82 to 3.31 Å. A 7-fold site of Hf is empty, 1.39 Å from the Hf and 1.13 Å from the S. A 4-fold site of O is empty, 3.34 Å from the Hf and 1.39 Å from the S. The two empty sites are 2.13 Å apart. Those two atoms are 2.51 Å apart. Of the host's other atoms, these have drawn apart: Zr–O from 2.26 to 3.05 Å.", "relaxation_is_a_rough_one_from_an_extended_curve_in": "r²SCAN", "relaxation_energy_eV": {"HSE06": 0.88, "DD-r²SCAN": 0.93, "HISS": 1.07, "r²SCAN": 0.62}, "phonon_energy_meV": {"HSE06": 28, "DD-r²SCAN": 29, "HISS": 29, "r²SCAN": 27}, "Huang_Rhys_factor": {"HSE06": 24.0, "DD-r²SCAN": 26.0, "HISS": 31.0, "r²SCAN": 16.0}}, {"charge": 4, "net_spin_μB": 0, "structure_in_HSE06": "One Hf lies between the sites, with 6 O at 1.94 to 2.34 Å, 1 S at 2.46 Å and 1 Hf at 2.95 Å. One S lies between the sites, with 2 O at 1.55 to 1.57 Å, 2 Hf at 2.46 to 2.96 Å and 2 Zr at 2.69 to 3.23 Å. A 7-fold site of Hf is empty, 1.29 Å from the Hf and 1.18 Å from the S. A 4-fold site of O is empty, 3.27 Å from the Hf and 1.24 Å from the S. The two empty sites are 2.13 Å apart. Those two atoms are 2.46 Å apart. Of the host's other atoms, these have drawn apart: Zr–O from 2.26 to 3.03 Å.", "relaxation_energy_eV": {"HSE06": 1.13, "DD-r²SCAN": 1.17, "HISS": 1.32, "r²SCAN": 0.83}, "phonon_energy_meV": {"HSE06": 31, "DD-r²SCAN": 31, "HISS": 31, "r²SCAN": 32}, "Huang_Rhys_factor": {"HSE06": 31.0, "DD-r²SCAN": 32.0, "HISS": 37.0, "r²SCAN": 20.0}}], "electron_capture": {"reaction": "S_O(+5) + e⁻ → S_O(+4)", "centre": "attractive", "energy_released_eV": {"HSE06": 5.47, "DD-r²SCAN": 5.86, "HISS": 5.97, "r²SCAN": 4.93}, "barrier_on_the_curves_eV": {"HSE06": "over 2.5", "DD-r²SCAN": "over 2.5", "HISS": "over 2.5", "r²SCAN": "over 2.5"}, "Marcus's_barrier_eV": {"HSE06": "over 2.5", "DD-r²SCAN": "over 2.5", "HISS": "over 2.5", "r²SCAN": "over 2.5"}, "emitted_light_eV": {"HSE06": 4.33, "DD-r²SCAN": 4.7, "HISS": 4.65, "r²SCAN": 4.11}, "its_width_at_0_K_eV": {"HSE06": 0.54, "DD-r²SCAN": 0.55, "HISS": 0.58, "r²SCAN": 0.5}, "doubts_on_the_cross_section": "In HSE06 the capture releases over three times its relaxation energy, where one vibration gives far too little, and other routes usually take over. An attractive centre often captures much faster through its hydrogen-like states.", "direct_multiphonon_cross_section_at_300_K_cm²": {"HSE06": "under 1e-24", "DD-r²SCAN": "under 1e-24", "HISS": "under 1e-24", "r²SCAN": "under 1e-24"}, "in_HSE06": {"coupling_eV_per_u½Å": 0.0065, "coupling_taken_at": "S_O(+4)", "Sommerfeld_factor_at_300_K": 46.0}}, "hole_capture": {"reaction": "S_O(+4) + h⁺ → S_O(+5)", "centre": "repulsive", "energy_released_eV": {"HSE06": 0.15, "DD-r²SCAN": 0.47, "HISS": 0.52, "r²SCAN": -0.47}, "barrier_on_the_curves_eV": {"DD-r²SCAN": 0.07, "HISS": 0.08}, "Marcus's_barrier_eV": {"HSE06": 0.18, "DD-r²SCAN": 0.08, "HISS": 0.09, "r²SCAN": 0.49}, "absorbed_light_that_frees_the_carrier_eV": {"HSE06": 1.28, "DD-r²SCAN": 1.63, "HISS": 1.85, "r²SCAN": 0.36}, "doubts_on_the_cross_section": "A point charge overstates the repulsion of so heavy or weakly screened a carrier.", "direct_multiphonon_cross_section_at_300_K_cm²": {"HSE06": 1.7e-23, "DD-r²SCAN": 1.3e-21, "HISS": 9e-22, "r²SCAN": "under 1e-24"}, "its_range_among_the_hybrids_in_decades": 1.9, "in_HSE06": {"coupling_eV_per_u½Å": 0.026, "coupling_taken_at": "S_O(+5)", "Sommerfeld_factor_at_300_K": 1e-06, "coefficient_at_300_K_cm³_per_s": 1.2e-16, "cross_section_cm²": {"150 K": "under 1e-24", "450 K": 6e-22}, "its_activation_energy_near_300_K_eV": 0.25}}, "agreement_between_methods": {"the_level_lies": {"in the gap's lower half": "HSE06, DD-r²SCAN and HISS", "outside the gap": "r²SCAN"}, "the_lower_barrier_on_the_curves_is": {"the hole's": "HSE06, DD-r²SCAN, HISS and r²SCAN"}, "the_electron's_capture_is": {"inverted": "HSE06, DD-r²SCAN, HISS and r²SCAN"}, "the_hole's_capture_is": {"not inverted": "HSE06, DD-r²SCAN, HISS and r²SCAN"}, "range_of_λ_among_the_hybrids_as_percent_of_its_mean": 18}, "atoms_in_HSE06": {"orbital_that_takes_the_carrier": "By Löwdin's projections at x = 0.5 and one k-point, which can make like atoms differ, it has 38% on S1 (mostly p), 12% on O1 (mostly p), 10% on O2 (mostly p) and 6% on O4 (mostly p), and 3% on the half of the atoms that is furthest from the defect.", "bonds_and_near_distances_that_change_most_Å_from_+5_to_+4": ["Zr1–S1 3.415 → 3.235", "O10–Hf2 2.520 → 2.385", "Zr2–S1 2.822 → 2.690", "Zr3–O11 3.007 → 3.130", "O8–Hf1 2.228 → 2.338", "Zr2–O1 2.330 → 2.230"], "columns": "atom | place at x = 0, in Å from the defect's middle | move to x = 1, in Å | moments at x = 0 and 1, in μB | Bader charges likewise", "nearest_atoms": ["S1 | 0.82 0.01 -0.05 | -0.03 -0.09 -0.12 | 0.41 0.00 | 1.87 1.30", "Hf1 | -1.48 0.74 0.65 | 0.11 0.00 0.02 | 0.06 0.00 | 2.61 2.62", "O1 | 1.68 1.18 -0.36 | 0.01 -0.03 -0.04 | 0.13 0.00 | -1.37 -1.37", "O2 | 1.26 -0.84 1.11 | -0.01 -0.03 0.00 | 0.11 0.00 | -1.38 -1.37", "O3 | -1.01 2.27 -0.45 | -0.04 0.01 -0.01 | 0.01 0.00 | -1.33 -1.34", "O4 | 0.21 1.28 2.00 | 0.00 0.01 0.09 | 0.08 0.00 | -1.32 -1.35", "O5 | -1.67 -0.86 1.79 | -0.05 0.01 0.01 | 0.00 0.00 | -1.37 -1.37", "O6 | -2.33 1.92 2.05 | 0.03 0.00 0.01 | 0.01 0.00 | -1.36 -1.38", "O7 | -1.86 -0.70 -0.86 | 0.01 0.01 0.00 | 0.00 0.00 | -1.38 -1.38", "O8 | -3.45 1.30 -0.22 | -0.01 -0.01 0.01 | 0.00 0.00 | -1.39 -1.40", "Zr1 | -0.66 -2.17 -2.23 | 0.02 0.02 0.01 | 0.01 0.00 | 2.71 2.71", "O9 | 1.05 -1.11 -3.33 | 0.00 0.01 -0.02 | 0.01 0.00 | -1.39 -1.39", "O10 | 3.29 -0.80 -1.02 | 0.13 0.03 0.02 | 0.03 0.00 | -1.38 -1.39", "Zr2 | 2.27 0.34 -2.45 | -0.01 -0.01 0.06 | 0.03 0.00 | 2.69 2.69", "Zr3 | 2.14 0.41 2.96 | -0.04 -0.03 -0.07 | 0.01 0.00 | 2.76 2.77", "Hf2 | 5.06 0.34 0.35 | 0.00 -0.02 -0.02 | 0.00 0.00 | 2.80 2.79", "O11 | 4.10 1.96 4.63 | 0.03 0.03 0.03 | 0.00 0.00 | -1.37 -1.37"]}, "curves_in_HSE06": {"columns": "x | Q in u½Å | the cell's energy in eV above its own minimum, of S_O(+5) | of S_O(+4). Brackets mark a point that the curve leaves out, as one charge's electrons are changing their state there or before it, and a dash one that wasn't obtained.", "points": ["-1.83 | -4.93 | 2.601 | 6.730", "-1.36 | -3.65 | 1.406 | 4.731", "-0.90 | -2.43 | 0.610 | 3.098", "-0.46 | -1.23 | 0.152 | 1.810", "0.00 | 0.00 | 0.000 | 0.846", "0.25 | 0.67 | 0.042 | 0.474", "0.50 | 1.35 | 0.164 | 0.209", "0.75 | 2.02 | 0.353 | 0.052", "1.00 | 2.70 | 0.589 | 0.000", "1.41 | 3.80 | (0.882) | 0.137", "1.86 | 5.01 | – | 0.595", "2.32 | 6.26 | – | 1.395", "2.81 | 7.58 | – | 2.596"]}, "host_crystal": {"primitive_cell_Å": ["0.0000 5.0511 0.0000", "-0.0077 0.0000 5.0781", "5.2654 0.0000 -0.0080"], "supercell_matrix": [[-2, 1, -1], [1, -2, -1], [-1, -2, 1]], "nearest_image_Å": 12.5, "means_over_directions_in_r²SCAN": {"optical_permittivity": 4.88, "static_permittivity": 23.6, "mean_longitudinal_optical_phonon_meV": 83}, "masses_of_one_band_and_valley_in_HSE06": {"electron": {"density_of_states": 1.8, "harmonic_mean": 1.8}, "hole": {"density_of_states": 2.5, "harmonic_mean": 1.7}}}, "notes_on_the_results": {"notes_with_values_in_HSE06_unless_they_name_another_method": ["This S_O(+5) lies 0.49 eV above the lowest that was found at that charge, which lies on site 4 of O's 4 kinds (2 Hf and 2 Zr at a mean 2.19 Å in the crystal). The level between the two charges' lowest states, which needs a change of site, is at 0.65 eV from the valence band's edge.", "In S_O(+5), S has left its site.", "S_O(+5) is never the lowest charge (a negative U), by at least 1.37 eV: +6 and +2 are equal at 1.68 eV from the valence band's edge, though their lowest states and its own aren't all on one kind of site.", "In S_O(+4), S has left its site.", "S_O(+4) is never the lowest charge (a negative U), by at least 0.34 eV: +6 and +2 are equal at 1.68 eV from the valence band's edge, though their lowest states and its own aren't all on one kind of site.", "In HSE06, DD-r²SCAN, HISS and r²SCAN the charge correction of S_O(+5) is large or fits poorly, so the level is less sure.", "In DD-r²SCAN and HISS the charge correction of S_O(+4) is large or fits poorly, so the level is less sure.", "In r²SCAN the level lies outside the gap, so one of the two charges would give up its carrier to a band.", "At charges of +5 and above the search for structures is much less sure in this polar host.", "With no defect, this host traps two holes in HSE06 as an O–O bond, and this level is little deeper than that, if at all. "]}, "run_times": ["HSE06 relaxation and search for lower electronic states in our DFT code, 4 runs (144 atoms): 28 to 37 s each on one H100.", "HSE06 in our DFT code: both charges' relaxations, the points of both curves, and the searches for lower electronic states (144 atoms): 194 s on one H100.", "HSE06 relaxation of the perfect supercell, and band edges in the primitive cell, in our DFT code (144 atoms): 24 s on one H200.", "HSE06 electron–phonon couplings with the band edges in our DFT code (144 atoms): 143 s on one H100.", "DD-r²SCAN in our DFT code: both charges' relaxations, the points of both curves, and the searches for lower electronic states (144 atoms): 271 s on one H100.", "DD-r²SCAN relaxation of the perfect supercell, and band edges in the primitive cell, in our DFT code (144 atoms): 24 s on one H200.", "HISS in our DFT code: both charges' relaxations, the points of both curves, and the searches for lower electronic states (144 atoms): 252 s on one H100.", "HISS relaxation of the perfect supercell, and band edges in the primitive cell, in our DFT code (144 atoms): 34 s on one H200.", "r²SCAN in our DFT code: both charges' relaxations, the points of both curves, and the searches for lower electronic states (144 atoms): 1,120 s on 32 vCPUs (AMD EPYC 9755).", "r²SCAN relaxation of the perfect supercell, and band edges in the primitive cell, in our DFT code (144 atoms): 17 s on 32 vCPUs (AMD EPYC)."]}